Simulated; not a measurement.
{"formula": "FeRhIr2", "space_group": "I4/mmm", "property": "Mössbauer parameters", "of": {"nucleus": "193Ir"}, "method": {"name": "r²SCAN", "program": "dft", "known_error": "These runs use the DFT code's usual PAW data, as the ground state did."}, "notes": ["The hyperfine field rests on the calculated magnetic order, leaves out its orbital and dipolar parts, which can be as large, and isn't given as a value. It has hardly been tested at this nucleus, and may be several times off.", "Spin–orbit coupling is left out, which can move the gradients at and beside Ir. In our tests it moved some heavy elements' by next to nothing, and Bi's in Bi₂Se₃ by over half.", "The gradients are those of the magnetic state, whose order, uneven filling of the orbitals or slight distortion can give a site a gradient or an asymmetry that the structure's symmetry forbids.", "The remaining notes are on the crystal's structure and ground state.", "r²SCAN puts the magnetic metals Cr, Fe and Co too low in energy beside many of their compounds, so one that has been made can seem unstable, most of all where that element is among its competing phases.", "r²SCAN can give a metal moments that are too large, or that the real one lacks, and can choose the wrong order."], "values": {"sites": {"Ir": {"isomer_shift_mm_per_s": 0.53, "quadrupole_splitting_mm_per_s": 0.64, "Vzz_1e21_V_per_m2": 4.14, "asymmetry": 0, "Vzz_axis": "along c", "contact_hyperfine_field_T": null}}}, "structure": {"cell": {"a": 3.807, "c": 7.54}, "sites": [["Fe", "2a", 0, 0, 0], ["Rh", "2b", 0, 0, 0.5], ["Ir", "4d", 0, 0.5, 0.25]], "relaxed_in": "r²SCAN", "starting_structure": "a calculated one from the Alexandria database"}, "ground_state": {"method": "r²SCAN", "program": "dft", "energy_above_hull_meV_per_atom": 36, "magnetic_order": "ferromagnetic"}, "notes_on_the_results": {"notes": ["The parameters are for atoms at rest. Velocities are for the γ ray of 73 keV. The splitting has the sign of eQVzz, for the ground level's tabulated quadrupole moment Q of +751 mb (Stone, IAEA, INDC(NDS)-0833, 2021).", "At Ir the calculation gives a contact hyperfine field of −57.9 T, counted as positive along the crystal's net spin moment.", "By Löwdin's projections in the DFT code, Ir's d orbitals hold 7.96 electrons, and dxy + dx²−y² − (dxz + dyz)/2 − dz² is −0.06, with z along the axis of Vzz. These counts move charge from anions to cations, so they compare only between sites with like neighbours, and to about 0.03 electron. A positive imbalance makes Vzz more positive, but uneven p orbitals, which aren't counted, often outweigh it.", "The isomer shift is against Ir metal, from the density at the nucleus by a straight line that is fitted to the measured shifts of 7 sites. So few sites make the known error itself unsure, and five of them are complex ions, which we calculated in salts of our own choice."]}, "run_times": {"this_property": ["r²SCAN single point with electric field gradients (4 atoms, 18,000 k-points, spin-polarised): 45 s on 16 vCPUs (Intel Xeon).", "r²SCAN single point with electric field gradients on a coarser k-mesh as a check (4 atoms, 7,776 k-points, spin-polarised): 1.9 min on 4 vCPUs (Intel Xeon).", "r²SCAN single point (4 atoms, 3,888 k-points, spin-polarised): 2.6 min on 4 vCPUs (Intel Xeon).", "Together these used 30 vCPU-minutes."]}}